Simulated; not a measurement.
{"formula": "Ag5IO6", "space_group": "R-3c", "property": "the gap and the moments in a hybrid functional", "method": {"name": "a hybrid functional, starting from the crystal as relaxed in r²SCAN", "program": "dft", "settings": {"hybrid": "B3LYP"}, "run_in": "B3LYP", "as_run": ["The DFT code calculated the crystal as relaxed in r²SCAN, with no atom moved, in B3LYP, which has 20% exact exchange at every range, with parameters fitted to molecules."], "in_general": "Bands and any moments are made self-consistent in the hybrid from the ground state's magnetic order, with atoms held and without spin–orbit coupling. The less a crystal screens, the more exact exchange it needs. In our tests against 125 nonmagnetic solids' measured gaps, HSE06 was mostly nearer where PBE0 gave under 5 eV, which averaged 0.5 too wide. PBE0 was nearer above. Beyond 6.5 eV both fell short. The DFT code gives the levels and the moments, and our own scripts find the band edges among them."}, "notes": ["The DFT code calculated the crystal as relaxed in r²SCAN, with no atom moved, in B3LYP, which has 20% exact exchange at every range, with parameters fitted to molecules."], "values": {"band_gap_by_B3LYP_in_eV": 1.47}, "structure": {"cell": {"a": 5.9, "c": 32.557}, "sites": [["Ag", "12c", 0, 0, 0.1486], ["Ag", "18e", 0.2962, 0, 0.25], ["I", "6b", 0, 0, 0], ["O", "36f", 0.051, 0.2873, 0.4666]], "relaxed_in": "r²SCAN", "starting_structure": "a measured one from the Crystallography Open Database"}, "notes_on_the_results": {"notes": ["Band gap (B3LYP): 1.47 eV, indirect, from the zone-boundary point k = (0, 0.5, 1) to Γ. The least direct gap is 1.54 eV, at Γ. r²SCAN's own gap is 0.31 eV, and its least direct gap is 0.37 eV. Here k is in the reciprocal axes of the conventional cell."]}, "run_times": {"this_calculation": ["B3LYP single point (24 atoms, 49 k-points): 26 s on 16 vCPUs (AMD EPYC).", "B3LYP single point with band energies (24 atoms, 49 k-points, bands at 4 k-points): 49 s on 16 vCPUs (AMD EPYC).", "Together these used 20 vCPU-minutes."]}}